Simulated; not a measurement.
{"formula": "Ti2B3", "space_group": "Cmcm", "property": "Raman spectrum", "method": {"name": "harmonic modes at Γ, from force constants by perturbation theory in r²SCAN", "program": "The DFT code, with our own scripts for the modes and their symmetries", "known_error": "In our tests on 8 metals, half of 23 measured Raman lines were met within 2.1%, but three were 13 to 15% off."}, "notes": ["Only a few kinds of bond are examined in naming a mode's motion, so it may also stretch others.", "The lines' areas aren't calculated.", "The k-points can move a metal's low modes far: in our tests a denser mesh raised one by half in one metal, and made a large imaginary one real in another."], "caution": "Some of these results are doubtful; see the notes after them.", "values": {"lines_allowed_by_symmetry": 15, "strongest_line_cm-1": null, "strongest_line_percent_of_area": null, "strongest_line_efficiency_1e-9_per_cm_per_sr": null, "total_efficiency_1e-9_per_cm_per_sr": null, "lines": [{"frequency_cm-1": 218, "symmetry": "B1g", "kinetic_energy_and_motion": "Ti 80%, B 20%"}, {"frequency_cm-1": 222, "symmetry": "B3g", "kinetic_energy_and_motion": "Ti 82%, B 18%"}, {"frequency_cm-1": 292, "symmetry": "Ag", "kinetic_energy_and_motion": "Ti 96%"}, {"frequency_cm-1": 314, "symmetry": "B3g", "kinetic_energy_and_motion": "Ti 99%"}, {"frequency_cm-1": 321, "symmetry": "B1g", "kinetic_energy_and_motion": "Ti 97%"}, {"frequency_cm-1": 360, "symmetry": "Ag", "kinetic_energy_and_motion": "Ti 99%"}, {"frequency_cm-1": 506, "symmetry": "B3g", "kinetic_energy_and_motion": "B 81%, Ti 19%"}, {"frequency_cm-1": 510, "symmetry": "Ag", "kinetic_energy_and_motion": "B 96%"}, {"frequency_cm-1": 519, "symmetry": "B1g", "kinetic_energy_and_motion": "B 80%, Ti 20%"}, {"frequency_cm-1": 566, "symmetry": "B1g", "kinetic_energy_and_motion": "B 97%"}, {"frequency_cm-1": 574, "symmetry": "B1g", "kinetic_energy_and_motion": "B 100%"}, {"frequency_cm-1": 754, "symmetry": "Ag", "kinetic_energy_and_motion": "B 99%; stretches B–B"}, {"frequency_cm-1": 825, "symmetry": "B3g", "kinetic_energy_and_motion": "B 99%; stretches B–B"}, {"frequency_cm-1": 877, "symmetry": "B3g", "kinetic_energy_and_motion": "B 100%; stretches B–B"}, {"frequency_cm-1": 881, "symmetry": "Ag", "kinetic_energy_and_motion": "B 100%; stretches B–B"}], "optical_modes_by_where_symmetry_allows_them": {"Raman": "5Ag + 5B1g + 5B3g", "infrared": "4B1u + 4B2u + 4B3u"}}, "structure": {"cell": {"a": 3.24, "b": 18.99, "c": 3.031}, "sites": [["Ti", "4c", 0, 0.0689, 0.25], ["Ti", "4c", 0, 0.796, 0.25], ["B", "4c", 0, 0.3845, 0.25], ["B", "4c", 0, 0.4769, 0.25], ["B", "4c", 0, 0.6638, 0.25]], "relaxed_in": "r²SCAN", "starting_structure": "a calculated one, made by putting other elements into a structure from the Materials Project or the Crystallography Open Database and relaxing it with the learned potential PET-OMat"}, "ground_state": {"method": "r²SCAN", "program": "dft", "energy_above_hull_meV_per_atom": 1, "magnetic_order": "none"}, "notes_on_the_results": {"notes": ["In r²SCAN the crystal has no gap, so any laser would be in resonance.", "A separate calculation of its harmonic spectrum, by frozen waves, found no imaginary mode at its own wavevectors."]}, "run_times": {"this_property": ["r²SCAN DFPT Γ-point phonons with their ground state (10 atoms, 900 k-points): 8.6 min on 16 vCPUs (AMD EPYC)."]}}